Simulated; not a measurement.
{"formula": "Nb5SiB2", "space_group": "I4/mcm", "property": "orbital make-up of the electronic states", "method": {"name": "r²SCAN, with Löwdin's projections of the states", "program": "our DFT code", "known_error": "In our tests on 61 crystals, our DFT code and VASP agreed within 0.05 eV on a centre and 1 point on a share nine times in ten, but another choice of orbitals often changes a share by 10 to 60% of itself, and typically moves a centre by 0.1 eV, or by 0.3 for an early metal's d and 0.7 for a metal's p."}, "notes": ["Our DFT code projects the states on free atoms' orbitals, made orthogonal by Löwdin's method, and our own script averages over energy, so counts and shares are approximate.", "A shell's centre is the mean energy of the middle 80% of its filled states, over all its element's atoms, and its marks are the means around their 10% and 90% points. Its count includes its share of the bonds, so a formally empty shell has one too.", "Energies are from the Fermi level, and states are counted down to −17 eV. A shell may have gaps between its marks, so its centre is a mean and needn't be a level. Weight in a distant band can pull a mark far out, and the centre too.", "Densities of states are of both spins, and are converged to about 5%, except beside narrow peaks and in dips. Those at the Fermi level are averaged over about 0.1 eV, so beside a steep edge they take in its tail.", "The rest of the states lies in shells that aren't named, such as most elements' outer s, or in no orbital, as between the atoms. Most metals' empty p shells aren't projected on, so their neighbours' counts and shares take in part of that weight."], "structure": {"cell": {"a": 6.246, "c": 11.645}, "sites": [["Nb", "4c", 0, 0, 0], ["Nb", "16l", 0.1697, 0.6697, 0.1375], ["Si", "4a", 0, 0, 0.25], ["B", "8h", 0.3876, 0.8876, 0]], "relaxed_in": "r²SCAN", "starting_structure": "a calculated one from the Materials Project"}, "values": {"filled_shells": {"Nb 4d": {"electrons_per_atom": 4.2, "centre_eV": -2.17, "lower_mark_eV": -5.6, "upper_mark_eV": -0.6}, "Si 3p": {"electrons_per_atom": 2.9, "centre_eV": -3.14, "lower_mark_eV": -4.8, "upper_mark_eV": -1.4}, "B 2p": {"electrons_per_atom": 2.5, "centre_eV": -3.08, "lower_mark_eV": -5.9, "upper_mark_eV": -1.1}}, "states_at_the_fermi_level_per_eV_per_atom": 0.37, "mean_states_per_eV_per_atom_in_ranges_from_the_fermi_level": {"−1.5 to 0 eV": 0.85, "−0.3 to 0 eV": 0.5, "0 to 0.3 eV": 0.27, "0 to 1.5 eV": 0.34}, "shares_at_the_fermi_level_percent": {"Nb 4d": 82, "B 2p": 7, "Si 3p": 2, "the rest": 9}, "states_at_the_fermi_level_per_eV_per_atom_of_its_element": {"Nb 4d": 0.49, "Si 3p": 0.055, "B 2p": 0.1}}, "ground_state": {"method": "r²SCAN", "program": "our DFT code", "energy_above_hull_meV_per_atom": 0, "magnetic_order": "none"}, "notes_on_the_results": {"notes": ["Within 1.5 eV of the Fermi level the density of states, per eV and atom and averaged over about 0.1 eV, is highest (1.47) at −1.40 eV. It stays above half of that from −1.73 to −0.53 eV, which reaches beyond those 1.5 eV. Within 1.5 eV of the Fermi level it is lowest (0.16) at +0.35 eV."]}, "run_times": {"this_property": ["Our DFT code, r²SCAN single point with density of states (16 atoms, 7×7×7 k-mesh, 12×12×12 k-mesh for the density of states): 25 s on 16 vCPUs (AMD EPYC)."]}}